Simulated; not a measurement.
{"formula": "Ba3Ag4Al2", "space_group": "C2/m", "property": "optical response and colour of a metal", "method": {"name": "r²SCAN", "program": "dft", "known_error": "In our tests on 21 metals, its reflectance near 633 nm missed the measured one by 4 percentage points in the median, but by 19 to 28 in copper, TiN and AuAl₂, and in an earlier test by 38 in VN."}, "notes": ["The spectrum is that of independent particles, without local fields or spin–orbit coupling. The free electrons' damping isn't calculated, but taken as 0.1 eV. The transitions between bands are smeared by 0.1 eV, and their lifetimes, which would smooth peaks and dips, are left out.", "A reflectance is a flat surface's at normal incidence, and the colour is that of its mirror reflection in daylight. They and ε are means over polarisations. The film is free-standing and has that mean ε, and the sunlight is AM1.5G. The sphere is far smaller than the wavelength, and a value for a range is a mean over photon energy.", "r²SCAN puts the filled d bands of Ag too high, so any transitions from them begin too low, in a true metal by some tenths of an eV.", "The lowest plasmon is taken as the first energy at which ε₁ rises through zero with an ε₂ under 2, or under 5 if that zero is sharp. The strongest peak of energy loss can lie far higher."], "values": {"unscreened_plasma_energy_of_free_electrons_eV": 2.64, "least_unscreened_plasma_energy_over_polarisations_eV": 2.01, "polarisation_of_plasmon_and_onset": "in the direction in which the crystal conducts best", "lowest_plasmon_eV": 7.95, "interband_onset_eV": null, "reflectance_percent": {"450 nm": 48, "550 nm": 53, "633 nm": 57, "650 nm": 58}, "permittivity_at_633_nm": {"ε1": -5.0, "ε2": 11}, "interband_ε2": {"0.5 eV": 75, "0.75 eV": 47, "1 eV": 32, "1.25 eV": 25, "1.5 eV": 17, "2 eV": 11, "3 eV": 5.7, "5 eV": 4.4}, "plasmonic_quality_−ε1/ε2_at_633_nm": 0.43, "colour_CIELAB": {"L*": 78, "a*": 0, "b*": 6, "C*": 6}, "sunlight_absorbed_by_an_opaque_piece_percent": 41, "daylight_through_a_10_nm_film_percent": 39, "width_of_hyperbolic_range_eV": 0.0, "absorption_of_a_small_sphere_in_water_um2_per_um3": {"400 to 700 nm": 32, "700 to 1350 nm": 6.3}, "mean_interband_ε2_from_800_to_2500_nm": 36}, "structure": {"cell": {"a": 12.477, "b": 4.797, "c": 9.533, "beta": 112.02}, "sites": [["Ba", "2a", 0, 0, 0], ["Ba", "4i", 0.3768, 0, 0.3124], ["Ag", "4i", 0.1394, 0, 0.42], ["Ag", "4i", 0.276, 0, 0.9267], ["Al", "4i", 0.3334, 0, 0.6742]], "relaxed_in": "r²SCAN", "starting_structure": "a calculated one from the Alexandria database"}, "ground_state": {"method": "r²SCAN", "program": "dft", "energy_above_hull_meV_per_atom": 55, "magnetic_order": "none"}, "notes_on_the_results": {"notes": ["The free electrons' plasma energy is 2.64 eV (3.0 along b, 2.8 at 17° from c and 2.0 at 39° from a). The plasmon is given for light polarised in the direction in which the crystal conducts best. With the transitions between bands, the lowest plasmon lies at 7.95 eV, where that polarisation's ε₁ rises through zero and ε₂, with the free electrons' part, is 1.2.", "For light polarised in the direction in which the crystal conducts best, the ε₂ of the transitions between bands is already over 1 at 0.3 eV, the lowest energy that is looked at, so no onset is given. A clear window, in which it stays under 1 just above the plasmon, is looked for only where the plasmon lies under 5 eV.", "At 633 nm, by axis, ε is −7.7 + 10i at 11° from c, −6.0 + 9.3i along b and −1.2 + 15i at 33° from a. Depending on the polarisation, the reflectance runs from 50 to 62%, a contrast of 12 points.", "Between 0.5 and 5 eV, a small sphere of it in water absorbs with its most prominent peak at 4.16 eV, where its cross-section for each volume is 87 μm² per μm³ and ε is −1.5 + 3.8i for the polarisation that absorbs most. The sphere's plasmon needs ε₁ near −3.5 and a small ε₂.", "From 0.3 eV, the lowest energy that is looked at, to 1.31 eV, ε₁ is negative for one polarisation and positive for another, and that is the widest of several such stretches. But to count as hyperbolic it has to be larger in size than ε₂ in both, and no such range is 0.05 eV wide. Within that stretch it comes nearest at 0.52 eV, where ε is −23 + 96i at 13° from c and 12 + 49i at 35° from a."]}, "run_times": {"this_property": ["r²SCAN single point with independent-particle optics (9 atoms, 240 k-points, 120-point k-mesh for the optics, 144 bands, k·p interpolation between the k-points): 84 s on 4 vCPUs (AMD EPYC)."]}}